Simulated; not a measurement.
{"formula": "Hf8RuTe6", "space_group": "Pmmn", "property": "band gap", "method": {"name": "HSE06, without phonons or spin–orbit coupling", "program": "dft", "known_error": "In our tests HSE06 closed several narrow gaps, of up to 0.3 eV, and an optical one of 0.75 eV. A zero can also be false where the real crystal has a lower symmetry."}, "notes": ["The calculation keeps the crystal's symmetry, so it could miss a gap that needs orbitals or charges to order, or atoms to pair."], "values": {"band_gap_eV": 0.0, "band_gap_with_spin_orbit_eV": null}, "structure": {"origin_choice": 2, "cell": {"a": 3.768, "b": 26.16, "c": 7.703}, "sites": [["Hf", "2a", 0.25, 0.25, 0.06], ["Hf", "2b", 0.25, 0.75, 0.5696], ["Hf", "4e", 0.25, 0.1507, 0.4465], ["Hf", "4e", 0.25, 0.5518, 0.4389], ["Hf", "4e", 0.25, 0.6815, 0.2332], ["Ru", "2a", 0.25, 0.25, 0.7118], ["Te", "4e", 0.25, 0.0478, 0.2846], ["Te", "4e", 0.25, 0.0932, 0.8003], ["Te", "4e", 0.25, 0.6682, 0.8435]], "relaxed_in": "r²SCAN", "starting_structure": "a calculated one from the Materials Cloud three-dimensional crystals database, as copied in the data set Massive Atomic Diversity"}, "ground_state": {"method": "r²SCAN", "program": "dft", "energy_above_hull_meV_per_atom": 32, "band_gap_eV": 0.0, "band_gap_with_spin_orbit_eV": 0.0, "magnetic_order": "none"}, "notes_on_the_results": {"notes": ["HSE06 with spin–orbit coupling wasn't run, since it would probably need more memory than a run is given here."]}, "run_times": {"this_property": ["HSE06 single point with band energies (30 atoms, 15 k-points, bands at 3 k-points): 73 s on 32 vCPUs (AMD EPYC).", "HSE06 single point (30 atoms, 15 k-points): 49 s on 32 vCPUs (AMD EPYC).", "Together these used 65 vCPU-minutes."]}}